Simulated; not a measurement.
{"formula": "C15H8Br2N2", "space_group": "P-1", "property": "Bader charges", "method": {"name": "r²SCAN+rVV10, with Bader's analysis of the density", "program": "our DFT code", "known_error": "In our tests on over 100 crystals, our DFT code's and VASP's mean charges of an element differed by 0.01 e in the median, and by about 0.3 e at most, in perchlorates, where our DFT code's match a calculation with all the electrons."}, "notes": ["Sites are numbered by element in the order of the structure's list, and are given only where an element's atoms differ by 0.05 e or more.", "A Bader charge is not an oxidation state: in a salt it's usually smaller, and in an alloy it also counts how the atoms share the space.", "Our own script averages the atoms' charges, and gives any maximum of the density on a bond between two like atoms of a non-metal or metalloid to those atoms.", "The remaining notes are on the crystal's structure and ground state.", "In a crystal of molecules, the gap in r²SCAN+rVV10 was typically 35 to 45% narrower than by G₀W₀ in our tests."], "structure": {"cell": {"a": 7.033, "b": 7.46, "c": 14.427, "alpha": 102.45, "beta": 97.32, "gamma": 115.15}, "sites": [["C", "2i", 0.0094, 0.2683, 0.4868], ["C", "2i", 0.0425, 0.4816, 0.7819], ["C", "2i", 0.0492, 0.2643, 0.3937], ["C", "2i", 0.0949, 0.7204, 0.6804], ["C", "2i", 0.1332, 0.6914, 0.7771], ["C", "2i", 0.1495, 0.2545, 0.5583], ["C", "2i", 0.193, 0.8593, 0.8692], ["C", "2i", 0.2045, 0.8224, 0.9601], ["C", "2i", 0.2345, 0.0569, 0.8646], ["C", "2i", 0.2296, 0.2453, 0.3726], ["C", "2i", 0.2594, 0.9805, 0.0458], ["C", "2i", 0.2872, 0.2154, 0.9493], ["C", "2i", 0.3009, 0.1757, 0.0388], ["C", "2i", 0.3274, 0.2351, 0.5353], ["C", "2i", 0.3694, 0.2303, 0.4436], ["H", "2i", 0.1312, 0.7181, 0.497], ["H", "2i", 0.1195, 0.2561, 0.6302], ["H", "2i", 0.1702, 0.6687, 0.9647], ["H", "2i", 0.2236, 0.0889, 0.7948], ["H", "2i", 0.2681, 0.9509, 0.1161], ["H", "2i", 0.2603, 0.2418, 0.3008], ["H", "2i", 0.3146, 0.3671, 0.945], ["H", "2i", 0.5083, 0.2153, 0.4267], ["N", "2i", 0.0314, 0.6887, 0.2166], ["N", "2i", 0.28, 0.7329, 0.7034], ["Br", "2i", 0.3791, 0.3982, 0.1537], ["Br", "2i", 0.4812, 0.7876, 0.3686]], "relaxed_in": "r²SCAN+rVV10", "starting_structure": "a measured one from the Crystallography Open Database"}, "values": {"mean_charges_e": {"C": 0.12, "H": 0.09, "N": -1.14, "Br": -0.07}, "charges_of_unlike_sites_e": {"C1": -0.02, "C2": 0.95, "C3": 0.03, "C4": 0.62, "C5": 0.32, "C6": 0.03, "C7": 0.0, "C8": -0.02, "C9": -0.02, "C10": -0.01, "C11": 0.03, "C12": 0.02, "C13": -0.12, "C14": -0.12, "C15": 0.03, "H1": 0.08, "H2": 0.1, "H3": 0.06, "H4": 0.07, "H5": 0.1, "H6": 0.11, "H7": 0.08, "H8": 0.1, "N1": -1.28, "N2": -1.0}, "mean_basin_volumes_Å3": {"C": 10.3, "H": 6.6, "N": 20.9, "Br": 34.4}}, "ground_state": {"method": "r²SCAN+rVV10", "program": "our DFT code", "energy_above_hull_meV_per_atom": 427, "magnetic_order": "none"}, "notes_on_the_results": {"notes": ["The basins leave out 2% of the cell, where the density is under 0.001 electrons per bohr³.", "The remaining notes are on the crystal's structure and ground state.", "Its volume ends 8% smaller than in the measured structure from which it began. The calculation leaves out thermal and zero-point expansion."]}, "run_times": {"this_property": ["Our DFT code, r²SCAN+rVV10 single point with Bader charges (54 atoms, 72 k-points): 41 s on 16 vCPUs (AMD EPYC)."]}}